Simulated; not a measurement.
{"formula": "ZrFeRh4Zn2", "space_group": "P4/mmm", "property": "orbital make-up of the electronic states", "method": {"name": "r²SCAN, with Löwdin's projections of the states", "program": "our DFT code", "known_error": "In our tests on 61 crystals, our DFT code and VASP agreed within 0.05 eV on a centre and 1 point on a share nine times in ten, but another choice of orbitals often changes a share by 10 to 60% of itself, and typically moves a centre by 0.1 eV, or by 0.3 for an early metal's d and 0.7 for a metal's p."}, "notes": ["Our DFT code projects the states on free atoms' orbitals, made orthogonal by Löwdin's method, and our own script averages over energy, so counts and shares are approximate.", "A shell's centre is the mean energy of the middle 80% of its filled states, over all its element's atoms, and its marks are the means around their 10% and 90% points. Its count includes its share of the bonds, so a formally empty shell has one too.", "In our tests against measurement (in arXiv:1505.05245 and arXiv:2007.11150), r²SCAN put the d states of Zn and Cd 1.6 to 3.2 eV too high.", "Energies are from the Fermi level, and states are counted down to −12 eV, or −17 for Zr 4d and Zn 3d. A shell may have gaps between its marks, so its centre is a mean and needn't be a level. Weight in a distant band can pull a mark far out, and the centre too.", "Densities of states are of both spins, and are converged to about 5%, except beside narrow peaks and in dips. Those at the Fermi level are averaged over about 0.1 eV, so beside a steep edge they take in its tail.", "The rest of the states lies in shells that aren't named, such as most elements' outer s, or in no orbital, as between the atoms. Most metals' empty p shells aren't projected on, so their neighbours' counts and shares take in part of that weight.", "The remaining notes are on the crystal's structure and ground state.", "r²SCAN can give a metal moments that are too large, or that the real one lacks, and can choose the wrong order."], "values": {"filled_shells": {"Zr 4d": {"electrons_per_atom": 3.0, "centre_eV": -3.0, "lower_mark_eV": -5.6, "upper_mark_eV": -0.9}, "Fe 3d": {"electrons_per_atom": 6.4, "centre_eV": -3.67, "lower_mark_eV": -5.1, "upper_mark_eV": -1.2}, "Rh 4d": {"electrons_per_atom": 8.5, "centre_eV": -2.53, "lower_mark_eV": -4.7, "upper_mark_eV": -1.0}, "Zn 3d": {"electrons_per_atom": 10.0, "centre_eV": -6.94, "lower_mark_eV": -7.1, "upper_mark_eV": -6.2}}, "states_at_the_fermi_level_per_eV_per_atom": 0.17, "mean_states_per_eV_per_atom_in_ranges_from_the_fermi_level": {"−1.5 to 0 eV": 0.86, "−0.3 to 0 eV": 0.26, "0 to 0.3 eV": 0.15, "0 to 1.5 eV": 0.48}, "shares_at_the_fermi_level_percent": {"Rh 4d": 40, "Zr 4d": 15, "Fe 3d": 11, "Zn 3d": 1, "the rest": 34}, "states_at_the_fermi_level_per_eV_per_atom_of_its_element": {"Zr 4d": 0.2, "Fe 3d": 0.14, "Rh 4d": 0.13, "Zn 3d": 0.006}}, "structure": {"cell": {"a": 4.308, "c": 6.153}, "sites": [["Zr", "1a", 0, 0, 0], ["Fe", "1d", 0.5, 0.5, 0.5], ["Rh", "4i", 0, 0.5, 0.2635], ["Zn", "1b", 0, 0, 0.5], ["Zn", "1c", 0.5, 0.5, 0]], "relaxed_in": "r²SCAN", "starting_structure": "a calculated one from the Open Quantum Materials Database"}, "ground_state": {"method": "r²SCAN", "program": "our DFT code", "energy_above_hull_meV_per_atom": 0, "magnetic_order": "ferromagnetic"}, "notes_on_the_results": {"notes": ["Within 1.5 eV of the Fermi level the density of states, per eV and atom and averaged over about 0.1 eV, is highest (1.35) at the lower end of that range. Within 1.5 eV of the Fermi level it is lowest (0.14) at +0.25 eV."]}, "run_times": {"this_property": ["Our DFT code, r²SCAN single point with density of states (8 atoms, 384 k-points, 2,475-point k-mesh for the density of states, spin-polarised): 31 s on 16 vCPUs (AMD EPYC)."]}}